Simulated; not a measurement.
{"formula": "Tl2InTiBr6", "space_group": "P-1", "property": "band gap", "method": {"name": "HSE06, without phonons or spin–orbit coupling, but for the values that name the coupling", "program": "dft", "known_error": "In our tests on 44 magnetic insulators of 3d metals, HSE06 missed the measured gap, mostly an edge of absorption, by 0.7 eV on average, and was usually too wide."}, "notes": ["The least direct gap is taken within one spin.", "HSE06's band edges were sought on its k-mesh, at points where the ground state's bands lie at or near their edges, and where its own levels pointed to a narrower gap. So a place that symmetry doesn't fix is usually taken from those bands, and is only rough.", "HSE06 can hold up moments and open a false gap in a compound that is really a metal, as many with one d electron or a mixed valence are.", "That is with the moments along c, and is only an estimate, since a magnet's band edges may be other states in the two methods.", "Coordinates of k are in the reciprocal axes of the conventional cell.", "The remaining notes are on the crystal's structure and ground state.", "r²SCAN+U+rVV10 can choose the wrong magnetic order, or give one to a crystal that really has none.", "A U can give moments to a compound with one d electron that really has none, as it does the metal SrVO₃, and VO₂, whose ions really pair.", "With a U, an order of the d orbitals can distort a crystal far more than it really does."], "caution": "The crystal's structure or ground state is in some doubt; see the notes after the results.", "values": {"band_gap_eV": 2.27, "gap_type": "indirect", "valence_top_at": "near k = (0.52, 0.56, 0.31)", "conduction_bottom_at": "zone-boundary point k = (0, 0.5, 0)", "least_direct_gap_eV": 2.32, "least_direct_gap_at": "zone-boundary point k = (0, 0.5, 0)", "band_gap_with_spin_orbit_eV": 2.25, "sizes_of_the_largest_moments_within_atomic_spheres_μB": {"Ti": 0.87}}, "structure": {"cell": {"a": 7.273, "b": 7.328, "c": 7.385, "alpha": 68.14, "beta": 68.19, "gamma": 68.27}, "sites": [["Tl", "2i", 0.2564, 0.2467, 0.2578], ["In", "1a", 0, 0, 0], ["Ti", "1h", 0.5, 0.5, 0.5], ["Br", "2i", 0.1743, 0.371, 0.6849], ["Br", "2i", 0.3081, 0.8243, 0.6328], ["Br", "2i", 0.3727, 0.6925, 0.1768]], "relaxed_in": "r²SCAN+U+rVV10 (U = 1.4 eV on Ti)", "starting_structure": "a calculated one from the Alexandria database"}, "ground_state": {"method": "r²SCAN+U+rVV10", "program": "dft", "energy_above_hull_meV_per_atom": 33, "band_gap_eV": 1.43, "band_gap_with_spin_orbit_eV": 1.42, "magnetic_order": "ferromagnetic", "kind_of_order_is_decided_in_this_method": false}, "notes_on_the_results": {"notes": ["Both edges belong to the majority spin.", "The gap with spin–orbit coupling is HSE06's, less the 0.02 eV that the coupling takes from the gap in r²SCAN+U+rVV10 on this structure.", "The remaining notes are on the crystal's structure and ground state.", "The crystal's relaxation began in space group R3 with 10 atoms in the primitive cell, and didn't keep that symmetry.", "The magnetic order is undecided, since the lowest states are too close to rank with confidence. The spins lie 7.3 Å or more apart and hardly couple, so they would be paramagnetic at all but the lowest temperatures.", "The gap depends on the order: in r²SCAN+U+rVV10 and on the same k-points, another state, with opposed spins and no net moment, has a gap that is 0.18 eV wider."]}, "run_times": {"this_property": ["HSE06 single point with band energies (10 atoms, 3×3×3 k-mesh, bands at 10 k-points, spin-polarised): 96 s on 16 vCPUs (Intel Xeon)."]}}